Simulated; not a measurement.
{"formula": "HfPt2Au", "space_group": "Pmmn", "property": "Bader charges", "method": {"name": "r²SCAN, with Bader's analysis of the density", "program": "our DFT code", "known_error": "In our tests on over 100 crystals, our DFT code's and VASP's mean charges of an element differed by 0.01 e in the median, and by about 0.3 e at most, in perchlorates, where our DFT code's match a calculation with all the electrons."}, "notes": ["A Bader charge is not an oxidation state: in a salt it's usually smaller, and in an alloy it also counts how the atoms share the space.", "Our own script averages the atoms' charges, and gives any maximum of the density on a bond between two like atoms of a non-metal or metalloid to those atoms.", "Electrons between the atoms, as in an electride, count as an atom's unless the density has a maximum there.", "The values leave out spin–orbit coupling."], "values": {"mean_charges_e": {"Hf": 1.99, "Pt": -0.75, "Au": -0.48}, "mean_basin_volumes_Å3": {"Hf": 11.8, "Pt": 18.7, "Au": 17.7}}, "structure": {"origin_choice": 2, "cell": {"a": 4.722, "b": 5.705, "c": 4.963}, "sites": [["Hf", "2a", 0.25, 0.25, 0.1709], ["Pt", "4e", 0.25, 0, 0.6742], ["Au", "2b", 0.25, 0.75, 0.1744]], "relaxed_in": "r²SCAN", "starting_structure": "a calculated one from the Alexandria database"}, "ground_state": {"method": "r²SCAN", "program": "our DFT code", "energy_above_hull_meV_per_atom": 36, "magnetic_order": "none"}, "run_times": {"this_property": ["Our DFT code, r²SCAN single point with Bader charges (8 atoms, 672 k-points): 41 s on 4 vCPUs (AMD EPYC)."]}}